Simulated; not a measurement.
{"material": "amorphous Si₅₈Al₃₃Ca₉ oxide", "nominal_atomic_percent": {"Al": 12.02, "Ca": 3.28, "O": 63.57, "Si": 21.13}, "how_its_cells_were_made": "The learned potential PET-MAD-S 1.6 cooled 6 melts of about 99 atoms (starting temperature 3800 to 4400 K) at 85 to 96 K/ps, with its pressure corrected to DFT's, to 45% of their starting temperature, and then to 300 K in a few ps. VASP, in r²SCAN+rVV10 without spin, then relaxed each glass's atoms and volume at 0 K. Springs kept the hot anions from pairing. So fast a quench leaves more disorder than a real glass has, and the composition may really crystallise or unmix.", "cell": "Number 6 of 6. One cell's values scatter about the glass's.", "atoms_in_the_cell": {"Al": 12, "Ca": 3, "O": 63, "Si": 21}, "structure": {"method": "A learned potential's quench, last relaxed in r²SCAN+rVV10 by our DFT code.", "cubic_cell_side_angstrom": 11.08, "positions_angstrom": {"Al": [[0.78, 5.97, 4.84], [5.53, 1.06, 5.46], [7.16, 6.88, 10.89], [0.41, 0.69, 8.28], [1.87, 7.76, 7.23], [6.2, 10.15, 1.78], [10.56, 5.12, 1.51], [1.72, 10.18, 1.65], [8.6, 11.08, 7.46], [6.12, 1.99, 2.8], [6.47, 6.61, 5.17], [9.84, 4.14, 4.33]], "Ca": [[5.28, 1.46, 11.0], [5.63, 7.41, 7.84], [10.68, 6.83, 9.89]], "O": [[7.25, 5.77, 1.15], [1.46, 10.93, 9.36], [0.21, 10.82, 4.26], [6.96, 0.55, 7.26], [7.66, 7.41, 6.24], [0.1, 6.74, 1.16], [5.0, 10.51, 5.75], [0.89, 4.14, 1.69], [1.35, 6.03, 6.63], [9.15, 0.25, 5.75], [8.61, 9.38, 7.77], [1.67, 8.62, 5.73], [5.85, 3.98, 8.33], [9.86, 8.77, 1.98], [5.04, 10.12, 0.38], [6.99, 1.28, 4.42], [7.25, 0.54, 9.82], [1.17, 8.32, 8.77], [1.67, 9.18, 0.23], [0.25, 0.0, 1.65], [9.13, 1.89, 0.11], [2.3, 6.64, 4.19], [3.52, 9.12, 9.49], [9.71, 4.74, 0.05], [1.31, 8.72, 2.84], [10.04, 5.38, 5.58], [6.6, 0.75, 1.67], [5.89, 9.65, 8.84], [9.27, 10.31, 10.99], [0.81, 2.29, 7.67], [0.17, 10.68, 6.97], [4.55, 2.43, 1.73], [4.82, 1.02, 8.92], [3.3, 6.79, 7.82], [11.07, 2.17, 3.12], [3.54, 4.25, 6.9], [7.24, 5.99, 9.34], [10.54, 4.68, 8.16], [3.51, 9.15, 3.94], [5.95, 9.63, 3.4], [9.12, 0.63, 3.19], [7.33, 8.97, 1.2], [9.11, 2.74, 4.97], [10.82, 6.88, 3.72], [11.01, 2.95, 9.93], [9.63, 0.69, 8.8], [5.63, 7.68, 10.38], [8.14, 4.78, 7.24], [9.77, 7.01, 7.6], [5.71, 5.45, 6.23], [5.4, 2.66, 6.1], [7.16, 5.92, 3.79], [2.9, 0.3, 2.1], [5.29, 7.91, 5.37], [6.97, 3.51, 2.65], [9.91, 8.83, 5.59], [4.68, 1.34, 3.87], [1.85, 4.6, 8.8], [8.22, 3.45, 9.46], [0.6, 4.27, 4.25], [9.26, 4.75, 2.74], [2.53, 2.68, 3.36], [8.81, 7.69, 10.77]], "Si": [[10.72, 0.6, 2.96], [4.99, 9.34, 4.64], [2.6, 5.35, 7.54], [5.0, 9.16, 10.18], [1.94, 9.45, 9.74], [1.13, 3.31, 3.02], [6.11, 0.2, 8.59], [10.57, 10.31, 5.6], [9.59, 5.45, 7.1], [11.05, 7.77, 2.42], [7.53, 5.0, 2.53], [8.84, 8.97, 0.73], [5.16, 4.03, 6.81], [8.94, 8.2, 6.76], [9.5, 3.3, 10.45], [7.33, 4.55, 8.64], [2.25, 8.24, 4.24], [8.56, 1.31, 4.55], [3.57, 1.62, 2.72], [0.59, 3.57, 8.59], [8.81, 0.58, 10.28]]}}, "density": {"method": "The volume that VASP's r²SCAN+rVV10 gave after the learned potential's quench.", "known_error": "It was 4% from the measured density (root mean square) in 45 oxide glasses and dense films.", "g_per_cm3": 2.49}, "thermal_conductivity": {"method": "Calculated by the harmonic theory of Allen and Feldman, in r²SCAN+rVV10 without spin, by our plane-wave PAW DFT code. That relaxed the cell's atoms again at its volume, to 0.003 eV/Å, and found its force constants by perturbation theory, at 500 eV and Γ. They were interpolated to 4×4×4 wavevectors, with the long-ranged forces of the Born charges. A mode's diffusivity sums its couplings to the others by the heat flux, and we gave that sum's delta function a Gaussian's standard deviation of 1.5 meV, which is four spacings of the lower half of the modes. The modes have Bose–Einstein statistics, and the structure is frozen at every temperature. Anharmonicity, the long free paths of sound waves, any electrons' heat and a film's interfaces are left out.", "known_error": "It usually reads low, and it failed its check on films. For about 55 bulk oxide glasses at room temperature, it gave a median 0.8 of the measured value, and 0.65 to 1.1 for eight in ten. About a quarter of those were measured as diffusivities, which we multiplied by our own heat capacities. For 19 oxide and nitride films the median was 0.8 too, but that range was 0.5 to 1.6, and it predicted the changes between one laboratory's films no better than assuming none. In–Zn and In–Ga–Zn oxides read 0.45 to 0.75, and no oxide of Hf or Zr could be checked. Other temperatures are nearly unchecked, and the cold values can be much lower still, as Si₃N₄'s was at 100 K.", "at_300_k_w_per_m_k": 0.973, "along_x_y_and_z_at_300_k_w_per_m_k": [0.898, 1.14, 0.881], "by_temperature_w_per_m_k": {"100 K": 0.469, "150 K": 0.664, "200 K": 0.801, "250 K": 0.9, "300 K": 0.973, "400 K": 1.07, "500 K": 1.13, "600 K": 1.17}}, "dielectric_response": {"method": "Perturbation theory in r²SCAN+rVV10 by our DFT code, on a shifted 2×2×2 mesh, with the ions' part from the harmonic modes at Γ. One soft mode can dominate that part in a cell.", "known_error": "These weren't themselves checked against measurements. In 356 oxide cells both constants were a median 2% above those of a method in VASP, whose static constant erred by about 25% against measured oxides. That one was 1.6 to 1.8 times too high for five of nine films with much La or Zr, and only 0.4 to 0.6 of the four highest measured constants, those of Nb₂O₅, SrTa₂O₆, LaLuO₃ and a bismuth borate.", "electronic_dielectric_constant": 2.36, "static_dielectric_constant": 5.84, "mean_born_charges_e": {"Al": 2.73, "Ca": 2.34, "O": -1.67, "Si": 3.11}}, "run_times": ["r²SCAN+rVV10 relaxation, perturbation theory with a field and Allen–Feldman sums in our DFT code (99 atoms): 376 s on 16 vCPUs (AMD EPYC)."]}